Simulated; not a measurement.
{"material": "amorphous Ti₀.₈Nb₀.₂O₂.₁ on GaN", "family": "amorphous insulators on GaN and silicon carbide", "design": {"channel": "GaN", "host": "Ti", "guest": "Nb", "share": 0.2, "nitrogen": 0}, "what": "one cell of amorphous Ti₀.₈Nb₀.₂O₂.₁", "formula": "Nb6Ti24O63", "method": "Quenched from the melt with the learned potential PET-MAD, which also gave the vibrations, and relaxed with its cell in r²SCAN (our DFT code). The gap with vibrations is from one snapshot, so its difference from the gap at rest is noisy. A gap is at Γ. It passes over one filled level for every 20 anions, and up to as many empty ones that are spread over fewer than ten atoms. The optical permittivity is from r²SCAN in VASP.", "check_against_measurements": {"summary": "Barriers for holes were compared with 18 photoemission values from three groups, mostly of simple oxides on GaN. A change of insulator within one group's values was 0.63 eV off, against 1.03 eV for predicting no change, but among the metal oxides alone it was hardly better than predicting no change. Barriers for electrons failed the same check (1.6 eV off, no better than no change), and oxynitrides, the interface's own dipole and the other properties are unchecked.", "properties": {"barrier for holes": {"bar": "missed, with an error in a change of 0.63 eV, where 0.5 was allowed and predicting no change gives 1.03", "least_change_taken_as_resolved": "0.65 eV"}}, "failed": {"barrier for electrons": "an error in a change of 1.63 eV, against a bar of 0.50 and 1.60 for predicting no change"}}, "known_limit": "Against 12 measured cases on GaN and SiC, ten of this method's conduction edges were within about 0.8 eV, as often high as low. MgO's was about 3 eV too low, and that of an oxide of Al and Ti 1.5 eV too high. So a change in the barrier for electrons between insulators was no better than predicting none.", "caveats": ["By our own rule, a cell is partly crystallised if its cations' strongest Bragg peak is over half a perfect crystal's. Glassy ones have 0.15 to 0.4 of it, and some lie between.", "The hybrid's gaps of these glasses can miss those of real films by about 2 eV either way. Silica's is 9.9 eV against a measured 8.9 (Afanas'ev and Stesmans, 2000), and MgO's barriers on GaN are 2.3 eV for holes and 0.1 for electrons, against a measured 1.2 and 2.8 (Supardan and colleagues, 2019)."], "quench_ps": 14.1, "partly_crystallised": false, "density_g_cm3": 3.488, "optical_permittivity_zz": 4.632, "gap_ev": {"r2scan": 3.329, "hse06": 4.342, "dielectric_dependent_pbe0": 4.788, "dielectric_dependent_pbe0_with_vibrations": 4.613}, "cations": {"Nb": {"anions_around": 5.667, "median_bond_angstrom": 1.952}, "Ti": {"anions_around": 5.417, "median_bond_angstrom": 1.933}}, "largest_force_left_ev_angstrom": 0.046, "structure_from_learned_potential": {"lattice_angstrom": [[10.931, 0.0, 0.0], [0.0, 10.931, 0.0], [0.0, 0.0, 10.931]], "sites_fractional": [["O", 0.2839, 0.541, 0.1356], ["O", 0.1241, 0.9617, 0.3586], ["O", 0.8517, 0.0449, 0.6605], ["Ti", 0.6279, 0.4197, 0.6059], ["O", 0.9112, 0.6084, 0.4868], ["Ti", 0.5326, 0.1052, 0.3355], ["Ti", 0.0618, 0.6376, 0.553], ["Ti", 0.5539, 0.1482, 0.6728], ["O", 0.8792, 0.9368, 0.8829], ["O", 0.829, 0.5277, 0.9705], ["O", 0.1864, 0.0598, 0.6282], ["O", 0.5483, 0.177, 0.9765], ["O", 0.341, 0.5154, 0.7545], ["Ti", 0.8082, 0.1917, 0.1537], ["Ti", 0.8363, 0.206, 0.6768], ["O", 0.2836, 0.6352, 0.5565], ["O", 0.1863, 0.7095, 0.9519], ["O", 0.0207, 0.4509, 0.3255], ["O", 0.3557, 0.1053, 0.3367], ["Ti", 0.5647, 0.7563, 0.9475], ["Ti", 0.3882, 0.6778, 0.6804], ["O", 0.2419, 0.7719, 0.208], ["O", 0.5881, 0.9556, 0.3885], ["O", 0.3045, 0.8063, 0.7456], ["O", 0.0583, 0.7229, 0.7], ["O", 0.3471, 0.9238, 0.498], ["O", 0.9598, 0.2429, 0.792], ["Ti", 0.6991, 0.5319, 0.0812], ["O", 0.1173, 0.4731, 0.5617], ["O", 0.5001, 0.109, 0.5221], ["Nb", 0.9852, 0.9913, 0.0102], ["O", 0.6631, 0.6899, 0.0682], ["O", 0.9605, 0.2775, 0.5666], ["O", 0.7519, 0.838, 0.6323], ["O", 0.5503, 0.4863, 0.2034], ["Ti", 0.167, 0.2784, 0.0233], ["O", 0.1716, 0.2848, 0.1972], ["O", 0.7645, 0.3603, 0.785], ["O", 0.4748, 0.4675, 0.5671], ["O", 0.3218, 0.3632, 0.9519], ["Ti", 0.3544, 0.356, 0.7807], ["O", 0.4208, 0.8387, 0.0236], ["O", 0.9303, 0.2171, 0.2599], ["O", 0.1749, 0.2123, 0.4197], ["Ti", 0.0587, 0.2925, 0.3268], ["Ti", 0.659, 0.7089, 0.6877], ["Ti", 0.1536, 0.793, 0.8125], ["O", 0.8417, 0.0427, 0.0998], ["O", 0.4474, 0.6206, 0.0071], ["O", 0.0771, 0.1362, 0.0232], ["Nb", 0.9085, 0.4028, 0.8835], ["Ti", 0.099, 0.806, 0.2813], ["O", 0.0107, 0.4676, 0.7655], ["Ti", 0.902, 0.5653, 0.325], ["Ti", 0.5072, 0.9225, 0.5298], ["Nb", 0.4166, 0.457, 0.0803], ["O", 0.3167, 0.063, 0.9606], ["O", 0.7936, 0.2816, 0.01], ["Ti", 0.6256, 0.3769, 0.3118], ["O", 0.3937, 0.1366, 0.7482], ["Nb", 0.2352, 0.0858, 0.789], ["Ti", 0.3039, 0.7067, 0.0681], ["O", 0.2973, 0.4241, 0.3817], ["Ti", 0.3239, 0.2751, 0.3089], ["Nb", 0.7456, 0.9475, 0.7709], ["Ti", 0.2298, 0.0394, 0.4517], ["Ti", 0.3005, 0.4675, 0.5387], ["O", 0.706, 0.5554, 0.659], ["O", 0.6973, 0.1349, 0.7963], ["O", 0.962, 0.6952, 0.2513], ["O", 0.1831, 0.2453, 0.8248], ["Ti", 0.647, 0.285, 0.9022], ["O", 0.0399, 0.8829, 0.118], ["O", 0.1201, 0.9543, 0.8579], ["Ti", 0.0754, 0.3367, 0.6687], ["O", 0.5112, 0.0367, 0.1782], ["O", 0.5175, 0.7506, 0.5832], ["O", 0.6901, 0.438, 0.4456], ["O", 0.496, 0.2866, 0.3712], ["Nb", 0.4735, 0.0207, 0.0164], ["O", 0.6817, 0.2487, 0.5924], ["O", 0.6748, 0.211, 0.2575], ["O", 0.573, 0.9757, 0.6877], ["O", 0.7115, 0.7726, 0.8386], ["O", 0.3972, 0.3004, 0.1612], ["O", 0.2621, 0.3244, 0.6363], ["O", 0.5277, 0.3215, 0.7575], ["O", 0.7792, 0.4797, 0.2236], ["O", 0.5924, 0.4282, 0.9826], ["O", 0.5204, 0.6775, 0.7986], ["O", 0.6017, 0.9369, 0.9283], ["O", 0.1125, 0.7327, 0.4305], ["O", 0.0455, 0.3774, 0.0014]]}, "structure_after_r2scan": {"lattice_angstrom": [[10.787, -0.372, 0.114], [-0.372, 10.928, 0.165], [0.114, 0.165, 10.978]], "sites_fractional": [["O", 0.2797, 0.5279, 0.132], ["O", 0.1076, 0.9488, 0.362], ["O", 0.8552, 0.0584, 0.6604], ["Ti", 0.6369, 0.4297, 0.592], ["O", 0.9168, 0.5869, 0.518], ["Ti", 0.5178, 0.1026, 0.3241], ["Ti", 0.0761, 0.6296, 0.5611], ["Ti", 0.5538, 0.1541, 0.6631], ["O", 0.8688, 0.9734, 0.8963], ["O", 0.8574, 0.5346, 0.957], ["O", 0.1856, 0.0439, 0.6336], ["O", 0.5445, 0.1771, 0.9644], ["O", 0.3622, 0.5143, 0.7345], ["Ti", 0.8159, 0.2369, 0.1704], ["Ti", 0.8373, 0.2194, 0.6729], ["O", 0.2884, 0.6418, 0.555], ["O", 0.1828, 0.6982, 0.9549], ["O", 0.0043, 0.4489, 0.3409], ["O", 0.3386, 0.0981, 0.3375], ["Ti", 0.5734, 0.754, 0.9539], ["Ti", 0.3829, 0.6869, 0.6867], ["O", 0.2124, 0.7612, 0.1986], ["O", 0.5766, 0.958, 0.3814], ["O", 0.2982, 0.8103, 0.7513], ["O", 0.0603, 0.7154, 0.7049], ["O", 0.3392, 0.918, 0.5017], ["O", 0.9659, 0.2458, 0.7867], ["Ti", 0.7206, 0.5167, 0.0594], ["O", 0.1281, 0.4666, 0.5542], ["O", 0.5, 0.1133, 0.5151], ["Nb", 0.9876, 0.0064, 0.02], ["O", 0.6735, 0.6706, 0.0594], ["O", 0.9703, 0.2818, 0.5586], ["O", 0.7508, 0.8543, 0.6318], ["O", 0.5484, 0.473, 0.1923], ["Ti", 0.1785, 0.2805, 0.0691], ["O", 0.1367, 0.28, 0.2309], ["O", 0.7852, 0.3697, 0.7776], ["O", 0.4895, 0.4593, 0.5368], ["O", 0.3309, 0.3644, 0.9392], ["Ti", 0.3665, 0.3488, 0.7717], ["O", 0.4321, 0.8258, 0.0405], ["O", 0.8998, 0.2227, 0.3136], ["O", 0.1691, 0.1986, 0.4363], ["Ti", 0.0305, 0.2925, 0.3834], ["Ti", 0.6589, 0.7209, 0.69], ["Ti", 0.1457, 0.7905, 0.8217], ["O", 0.878, 0.0999, 0.1091], ["O", 0.4444, 0.6151, 0.999], ["O", 0.129, 0.1261, 0.0318], ["Nb", 0.9331, 0.4008, 0.887], ["Ti", 0.0736, 0.7968, 0.2837], ["O", 0.0567, 0.4623, 0.7741], ["Ti", 0.8794, 0.5465, 0.364], ["Ti", 0.5013, 0.9268, 0.5287], ["Nb", 0.418, 0.4558, 0.0686], ["O", 0.33, 0.023, 0.9289], ["O", 0.7911, 0.2935, 0.9993], ["Ti", 0.6253, 0.3766, 0.3013], ["O", 0.3953, 0.1567, 0.7405], ["Nb", 0.2319, 0.0808, 0.7885], ["Ti", 0.2957, 0.6969, 0.0733], ["O", 0.2981, 0.4221, 0.3791], ["Ti", 0.299, 0.2685, 0.3179], ["Nb", 0.7458, 0.9606, 0.7736], ["Ti", 0.2178, 0.0267, 0.4548], ["Ti", 0.3129, 0.4758, 0.5314], ["O", 0.6997, 0.5687, 0.6559], ["O", 0.6969, 0.1456, 0.788], ["O", 0.9257, 0.6861, 0.2807], ["O", 0.1881, 0.2402, 0.8086], ["Ti", 0.6569, 0.2906, 0.8908], ["O", 0.0083, 0.8826, 0.1244], ["O", 0.1071, 0.9491, 0.8643], ["Ti", 0.0951, 0.3337, 0.6733], ["O", 0.4889, 0.0402, 0.1721], ["O", 0.5165, 0.7563, 0.5852], ["O", 0.7113, 0.4613, 0.4217], ["O", 0.4857, 0.2814, 0.3497], ["Nb", 0.4779, 0.0134, 0.0081], ["O", 0.6915, 0.2632, 0.5799], ["O", 0.6647, 0.209, 0.2462], ["O", 0.5694, 0.9836, 0.6862], ["O", 0.7219, 0.7806, 0.8398], ["O", 0.3463, 0.2937, 0.1494], ["O", 0.274, 0.3274, 0.6259], ["O", 0.5432, 0.3344, 0.7437], ["O", 0.782, 0.426, 0.1985], ["O", 0.5976, 0.4335, 0.9689], ["O", 0.5165, 0.7005, 0.8025], ["O", 0.6115, 0.9381, 0.9295], ["O", 0.1098, 0.7231, 0.4292], ["O", 0.0436, 0.3585, 0.0133]]}, "run_times": ["r²SCAN and HSE06 on the channel's crystal in our DFT code (4 atoms): 11 s on 16 vCPUs (Intel Xeon).", "melt, quench and vibrations of the glass with PET-MAD, 6 runs (93 atoms): 1,350 to 1,424 s each on 4 vCPUs (AMD EPYC).", "r²SCAN relaxation of the glass in our DFT code, 6 runs (93 atoms): 85 to 488 s each on 16 vCPUs (AMD EPYC, Intel Xeon).", "levels of the glass in our DFT code, once with HSE06 and twice with dielectric-dependent PBE0, 6 runs (93 atoms): 209 to 400 s each on 16 vCPUs (AMD EPYC, Intel Xeon).", "melt and quench of the insulator on the channel with PET-MAD, 10 runs (270 atoms): 705 to 1,493 s each on 16 vCPUs (AMD EPYC, Intel Xeon).", "r²SCAN relaxation of the stack in our DFT code, 10 runs (360 atoms): 375 to 621 s each on 16 vCPUs (AMD EPYC, Intel Xeon)."]}